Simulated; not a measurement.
{"formula": "Ge3Te4", "space_group": "R-3m", "property": "orbital make-up of the electronic states", "method": {"name": "r²SCAN+rVV10, with Löwdin's projections of the states", "program": "our DFT code", "known_error": "In our tests on 61 crystals, our DFT code and VASP agreed within 0.05 eV on a centre and 1 point on a share nine times in ten, but another choice of orbitals often changes a share by 10 to 60% of itself, and typically moves a centre by 0.1 eV, or by 0.3 for an early metal's d and 0.7 for a metal's p."}, "notes": ["Our DFT code projects the states on free atoms' orbitals, made orthogonal by Löwdin's method, and our own script averages over energy, so counts and shares are approximate.", "A shell's centre is the mean energy of the middle 80% of its filled states, over all its element's atoms, and its marks are the means around their 10% and 90% points. Its count includes its share of the bonds, so a formally empty shell has one too.", "Energies are from the Fermi level, and states are counted down to −17 eV. A shell may have gaps between its marks, so its centre is a mean and needn't be a level. Weight in a distant band can pull a mark far out, and the centre too.", "Densities of states are of both spins, and are converged to about 5%, except beside narrow peaks and in dips. Those at the Fermi level are averaged over about 0.1 eV, so beside a steep edge they take in its tail.", "The rest of the states lies in shells that aren't named, such as most elements' outer s, or in no orbital, as between the atoms.", "These states are calculated without spin–orbit coupling, which would split Te 5p."], "values": {"filled_shells": {"Ge 4s": {"electrons_per_atom": 1.7, "centre_eV": -7.8, "lower_mark_eV": -12.2, "upper_mark_eV": -1.5}, "Ge 4p": {"electrons_per_atom": 2.4, "centre_eV": null, "lower_mark_eV": null, "upper_mark_eV": -1.4}, "Te 5s": {"electrons_per_atom": 1.8, "centre_eV": -11.18, "lower_mark_eV": -12.8, "upper_mark_eV": -6.2}, "Te 5p": {"electrons_per_atom": 4.1, "centre_eV": -2.82, "lower_mark_eV": -6.8, "upper_mark_eV": -0.7}}, "states_at_the_fermi_level_per_eV_per_atom": 0.61, "mean_states_per_eV_per_atom_in_ranges_from_the_fermi_level": {"−1.5 to 0 eV": 0.55, "−0.3 to 0 eV": 0.53, "0 to 0.3 eV": 0.51, "0 to 1.5 eV": 0.19}, "shares_at_the_fermi_level_percent": {"Te 5p": 67, "Ge 4s": 21, "Ge 4p": 8, "Te 5s": 1, "the rest": 3}, "states_at_the_fermi_level_per_eV_per_atom_of_its_element": {"Ge 4s": 0.3, "Ge 4p": 0.12, "Te 5s": 0.01, "Te 5p": 0.72}}, "structure": {"cell": {"a": 4.01, "c": 41.085}, "sites": [["Ge", "3a", 0, 0, 0], ["Ge", "6c", 0, 0, 0.2431], ["Te", "6c", 0, 0, 0.1275], ["Te", "6c", 0, 0, 0.3752]], "relaxed_in": "r²SCAN+rVV10", "starting_structure": "a calculated one from the Alexandria database"}, "ground_state": {"method": "r²SCAN+rVV10", "program": "our DFT code", "energy_above_hull_meV_per_atom": 29, "magnetic_order": "none"}, "notes_on_the_results": {"notes": ["Part of Ge 4p lies far down, among the s bands, which pull its lower mark down to −11.3 eV, and can pull its centre too, which comes out at −4.12 eV, so neither is given as a value.", "Within 1.5 eV of the Fermi level the density of states, per eV and atom and averaged over about 0.1 eV, is highest (0.70) at −1.40 eV. Unaveraged, it is under 0.002, as in a gap or a very light band, from about +1.09 to +1.54 eV."]}, "run_times": {"this_property": ["Our DFT code, r²SCAN+rVV10 single point with density of states (7 atoms, 10×10×10 k-mesh, 19×19×19 k-mesh for the density of states): 34 s on 16 vCPUs (AMD EPYC)."]}}